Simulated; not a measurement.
{"formula": "Rb6SnCl8", "space_group": "R-3", "property": "effective masses", "method": {"name": "r²SCAN+rVV10 without spin–orbit coupling or phonons, as the bare bands' conductivity masses, averaged over each edge's carriers at 300 K", "program": "The DFT code and BoltzTraP2 26.3.1", "known_error": "We have no test on bands as narrow as its holes', whose masses depend strongly on the functional, and whose real carriers often hop as small polarons, while in our tests the electrons' masses of 12 semiconductors were 8% off HSE06's."}, "notes": ["A carrier's mass is the harmonic mean over directions.", "The distance to the next band is the least at one k-point, among the states within 0.1 eV of the edge.", "A density-of-states mass gives the effective density of states at 300 K, and can lie under the conductivity mass where a band isn't parabolic.", "Spin–orbit coupling on its heavy atoms can change the masses markedly.", "Coordinates of k are in the reciprocal axes of the conventional cell.", "The remaining notes are on the crystal's structure and ground state.", "The gap of a halide in r²SCAN+rVV10 is typically 25 to 35% too narrow, by our tests.", "With spin–orbit coupling a gap in r²SCAN+rVV10 is usually too narrow, so it needn't be nearer the real one than the gap without."], "structure": {"cell": {"a": 9.484, "c": 19.081}, "sites": [["Rb", "18f", 0.0161, 0.4047, 0.9197], ["Sn", "3a", 0, 0, 0], ["Cl", "6c", 0, 0, 0.3421], ["Cl", "18f", 0.0085, 0.2518, 0.0846]], "relaxed_in": "r²SCAN+rVV10", "starting_structure": "a calculated one from the Alexandria database"}, "values": {"electron_mass_mₑ": 2.7, "electron_masses_by_direction_mₑ": {"in the ab plane": 2.4, "along c": 4.0}, "electron_density_of_states_mass_mₑ": 6.4, "effective_density_of_conduction_states_at_300_K_per_cm3": 4e+20, "conduction_bottom_at": "zone-boundary point k = (0.5, 0, 0.5)", "distance_to_the_next_conduction_band_eV": 0.06, "hole_mass_mₑ": 23, "hole_masses_by_direction_mₑ": {"in the ab plane": 22, "along c": 28}, "hole_density_of_states_mass_mₑ": 9.5, "effective_density_of_valence_states_at_300_K_per_cm3": 7.4e+20, "valence_top_at": "zone-boundary point k = (0, 0, 1.5)", "distance_to_the_next_valence_band_eV": 1.12}, "ground_state": {"method": "r²SCAN+rVV10", "program": "dft", "energy_above_hull_meV_per_atom": 35, "magnetic_order": "none"}, "run_times": {"this_property": ["r²SCAN+rVV10 single point with band energies, 5 runs (15 atoms, 3×3×3 k-mesh): from 7 s (bands at 23 k-points) to 39 s (bands at 320 k-points) on 16 vCPUs (Intel Xeon), summing to 2.0 min.", "BoltzTraP2, band interpolation and Boltzmann transport (15 atoms, 5 bands, 440 irreducible k-points): 4 s on 4 vCPUs (AMD EPYC).", "Together these used 32 vCPU-minutes."]}}